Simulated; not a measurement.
{"formula": "Ba3SrTa2O9", "space_group": "P-3m1", "property": "shifts of the vibrations at Γ with pressure", "method": {"name": "harmonic modes at Γ, from force constants by perturbation theory in r²SCAN, in cells with 2% less and more volume, with the shape and atoms relaxed", "program": "The DFT code, with our own scripts for the modes and their slopes", "known_error": "In our tests on 14 insulators without moments, half of 62 measured slopes, all under 10 cm⁻¹ per GPa, were met within 0.4, and nine in ten within 1.1."}, "notes": ["A Grüneisen parameter is −d ln ν/d ln V, and a slope is that times the frequency over the bulk modulus, both at zero pressure and 0 K.", "A line whose frequency is imaginary or zero is given no shift.", "Under 50 cm⁻¹ neither a Grüneisen parameter nor a slope counts as a value, since a small error in the forces can change them much.", "In our tests, two codes' Grüneisen parameters differed by up to 0.15 for lines above 170 cm⁻¹, and mostly by up to 0.4 for those from 90 to 150, and none under 90 was compared. For a line near 90 cm⁻¹ that pressure softens fast, they were −5.9 and −4.4.", "Polar modes are taken at their transverse frequencies.", "A negative frequency is an imaginary one.", "The values leave out spin–orbit coupling.", "The remaining notes are on the crystal's structure and ground state.", "In a wide-gap oxide of Ti, V, Nb, Ta, Mo or W, the gap in r²SCAN is typically 0 to 15% below the measured edge of absorption, by our tests.", "With spin–orbit coupling a gap in r²SCAN is usually too narrow, so it needn't be nearer the real one than the gap without."], "caution": "Some of these results are doubtful; see the notes after them.", "structure": {"cell": {"a": 5.962, "c": 7.571}, "sites": [["Ba", "1a", 0, 0, 0], ["Ba", "2d", "1/3", "2/3", 0.3108], ["Sr", "1b", 0, 0, 0.5], ["Ta", "2d", "1/3", "2/3", 0.8354], ["O", "3e", 0.5, 0, 0], ["O", "6i", 0.1781, 0.8219, 0.7001]], "relaxed_in": "r²SCAN", "starting_structure": "a calculated one from the Materials Project"}, "values": {"highest_mode_slope_cm-1_per_GPa": null, "highest_mode_gruneisen_parameter": null, "least_gruneisen_parameter_of_modes_from_50_cm-1": null, "modes": [{"frequency_cm-1": -89, "symmetry": "A1u", "allowed_in": "neither Raman nor infrared", "gruneisen_parameter": null, "slope_cm-1_per_GPa": null, "kinetic_energy_and_motion": "O 100%"}, {"frequency_cm-1": -55, "symmetry": "Eu", "allowed_in": "infrared", "gruneisen_parameter": null, "slope_cm-1_per_GPa": null, "kinetic_energy_and_motion": "O 86%"}, {"frequency_cm-1": 39, "symmetry": "A2g", "allowed_in": "neither Raman nor infrared", "gruneisen_parameter": null, "slope_cm-1_per_GPa": null, "kinetic_energy_and_motion": "O 100%"}, {"frequency_cm-1": 70, "symmetry": "Eg", "allowed_in": "Raman", "gruneisen_parameter": null, "slope_cm-1_per_GPa": null, "kinetic_energy_and_motion": "Ba 78%"}, {"frequency_cm-1": 71, "symmetry": "A1g", "allowed_in": "Raman", "gruneisen_parameter": null, "slope_cm-1_per_GPa": null, "kinetic_energy_and_motion": "Ba 94%"}, {"frequency_cm-1": 78, "symmetry": "A2u", "allowed_in": "infrared", "gruneisen_parameter": null, "slope_cm-1_per_GPa": null, "kinetic_energy_and_motion": "Ba 81%"}, {"frequency_cm-1": 88, "symmetry": "Eg", "allowed_in": "Raman", "gruneisen_parameter": null, "slope_cm-1_per_GPa": null, "kinetic_energy_and_motion": "O 61%, Ba 20%, Ta 19%"}, {"frequency_cm-1": 93, "symmetry": "Eu", "allowed_in": "infrared", "gruneisen_parameter": null, "slope_cm-1_per_GPa": null, "kinetic_energy_and_motion": "Ba 70%, O 22%"}, {"frequency_cm-1": 98, "symmetry": "A2u", "allowed_in": "infrared", "gruneisen_parameter": null, "slope_cm-1_per_GPa": null, "kinetic_energy_and_motion": "Ba 72%, Ta 23%"}, {"frequency_cm-1": 98, "symmetry": "Eu", "allowed_in": "infrared", "gruneisen_parameter": null, "slope_cm-1_per_GPa": null, "kinetic_energy_and_motion": "Ba 65%, O 25%"}, {"frequency_cm-1": 146, "symmetry": "Eu", "allowed_in": "infrared", "gruneisen_parameter": null, "slope_cm-1_per_GPa": null, "kinetic_energy_and_motion": "O 64%, Sr 17%"}, {"frequency_cm-1": 187, "symmetry": "A1g", "allowed_in": "Raman", "gruneisen_parameter": null, "slope_cm-1_per_GPa": null, "kinetic_energy_and_motion": "Ta 86%"}, {"frequency_cm-1": 197, "symmetry": "Eu", "allowed_in": "infrared", "gruneisen_parameter": null, "slope_cm-1_per_GPa": null, "kinetic_energy_and_motion": "Sr 54%, O 40%"}, {"frequency_cm-1": 209, "symmetry": "A2u", "allowed_in": "infrared", "gruneisen_parameter": null, "slope_cm-1_per_GPa": null, "kinetic_energy_and_motion": "Sr 79%, O 18%"}, {"frequency_cm-1": 210, "symmetry": "Eu", "allowed_in": "infrared", "gruneisen_parameter": null, "slope_cm-1_per_GPa": null, "kinetic_energy_and_motion": "O 53%, Ta 29%, Sr 16%"}, {"frequency_cm-1": 226, "symmetry": "Eg", "allowed_in": "Raman", "gruneisen_parameter": null, "slope_cm-1_per_GPa": null, "kinetic_energy_and_motion": "Ta 58%, O 41%"}, {"frequency_cm-1": 232, "symmetry": "A1u", "allowed_in": "neither Raman nor infrared", "gruneisen_parameter": null, "slope_cm-1_per_GPa": null, "kinetic_energy_and_motion": "O 100%"}, {"frequency_cm-1": 268, "symmetry": "A2u", "allowed_in": "infrared", "gruneisen_parameter": null, "slope_cm-1_per_GPa": null, "kinetic_energy_and_motion": "O 57%, Ta 32%"}, {"frequency_cm-1": 322, "symmetry": "Eg", "allowed_in": "Raman", "gruneisen_parameter": null, "slope_cm-1_per_GPa": null, "kinetic_energy_and_motion": "O 91%"}, {"frequency_cm-1": 382, "symmetry": "A1g", "allowed_in": "Raman", "gruneisen_parameter": null, "slope_cm-1_per_GPa": null, "kinetic_energy_and_motion": "O 91%"}, {"frequency_cm-1": 386, "symmetry": "Eu", "allowed_in": "infrared", "gruneisen_parameter": null, "slope_cm-1_per_GPa": null, "kinetic_energy_and_motion": "O 99%"}, {"frequency_cm-1": 399, "symmetry": "A2u", "allowed_in": "infrared", "gruneisen_parameter": null, "slope_cm-1_per_GPa": null, "kinetic_energy_and_motion": "O 98%"}, {"frequency_cm-1": 493, "symmetry": "Eu", "allowed_in": "infrared", "gruneisen_parameter": null, "slope_cm-1_per_GPa": null, "kinetic_energy_and_motion": "O 100%; stretches Ta–O"}, {"frequency_cm-1": 545, "symmetry": "A2u", "allowed_in": "infrared", "gruneisen_parameter": null, "slope_cm-1_per_GPa": null, "kinetic_energy_and_motion": "O 97%; stretches Ta–O"}, {"frequency_cm-1": 645, "symmetry": "Eu", "allowed_in": "infrared", "gruneisen_parameter": null, "slope_cm-1_per_GPa": null, "kinetic_energy_and_motion": "O 96%; stretches Ta–O"}, {"frequency_cm-1": 652, "symmetry": "Eg", "allowed_in": "Raman", "gruneisen_parameter": null, "slope_cm-1_per_GPa": null, "kinetic_energy_and_motion": "O 96%; stretches Ta–O"}, {"frequency_cm-1": 827, "symmetry": "A2u", "allowed_in": "infrared", "gruneisen_parameter": null, "slope_cm-1_per_GPa": null, "kinetic_energy_and_motion": "O 99%; stretches Ta–O"}, {"frequency_cm-1": 838, "symmetry": "A1g", "allowed_in": "Raman", "gruneisen_parameter": null, "slope_cm-1_per_GPa": null, "kinetic_energy_and_motion": "O 97%; stretches Ta–O"}], "bulk_modulus_GPa": 105, "percent_change_of_axes_for_1_percent_of_volume": {"a": 0.2, "c": 0.6}}, "ground_state": {"method": "r²SCAN", "program": "dft", "energy_above_hull_meV_per_atom": 0, "magnetic_order": "none"}, "notes_on_the_results": {"notes": ["The line at 78 cm⁻¹ moves too unevenly on the two sides to have a single slope. Squeezing and stretching give Grüneisen parameters of −1.81 and −4.45. Any other figure for such a line is the mean of the two sides', and counts as no value.", "The line at 39 cm⁻¹ would turn imaginary within the range of volume, so its slope holds only close to the relaxed crystal.", "An imaginary frequency means that in r²SCAN the crystal would distort along that vibration. Moving the atoms along the vibration at 89i cm⁻¹ would lower the space group to P321.", "No shift counts as a value, since the structure is unstable as calculated.", "Its harmonic spectrum, by frozen waves, has a mode of 106i cm⁻¹ at A, so the crystal may distort at 0 K, and all of this is for the undistorted structure."]}, "run_times": {"this_property": ["r²SCAN relaxation in a fixed cell, 7 runs (15 atoms, 240 k-points): from 10 s (3 steps) to 15 s (6 steps) on 16 vCPUs, summing to 92 s.", "r²SCAN DFPT Γ-point phonons with their ground state, 3 runs (15 atoms, 48 k-points): 19 to 22 s each on 16 vCPUs (AMD EPYC), summing to 62 s.", "Together these used 41 vCPU-minutes."]}}